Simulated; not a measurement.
{"formula": "NaSi3BO8", "space_group": "P-1", "property": "the bulk modulus, at the volume where the RPA's energy is least", "method": {"name": "a repeat of the RPA on the bulk modulus, starting from the crystal as relaxed in r²SCAN", "program": "our DFT code", "as_run": ["Only the RPA's energies were repeated. The cells and the curve's shape are the same in both results."], "by_quantity": ["bulk modulus: RPA; Reuss's bound; only a stand-in for this quantity"], "the_first_calculation_in_general": "Exact exchange plus correlation in the random-phase approximation (RPA), on r²SCAN's orbitals, at five volumes, without vibrations. The ground state's own method gives the curve's shape. Against measurements listed by Goldzak et al. (2022) and Levämäki et al. (2014), it missed on average by 2% for seven simple insulators, 4% for ten nonmagnetic transition metals and 7% for five soft metals. r²SCAN missed by 3, 8 and 6%. VASP gives the exchange and correlation energies, or our DFT code for a soft metal, and in a check the other repeats them. Our own scripts choose the cells, combine and extrapolate the runs, and fit the curve.", "caveats": ["The error is judged from the energies' scatter and their changes with the settings, and from the error of the volume, on which a modulus depends steeply. It leaves out the RPA's own error."]}, "notes": ["The error is judged from the energies' scatter and their changes with the settings, and from the error of the volume, on which a modulus depends steeply. It leaves out the RPA's own error. The calculations went as far as 18 k-points.", "Only the RPA's energies were repeated. The cells and the curve's shape are the same in both results."], "structure": {"cell": {"a": 6.818, "b": 7.194, "c": 7.441, "alpha": 115.37, "beta": 100.68, "gamma": 107.03}, "sites": [["Na", "2i", 0.1322, 0.2629, 0.2483], ["Si", "2i", 0.2096, 0.8161, 0.1964], ["Si", "2i", 0.3192, 0.8028, 0.6009], ["Si", "2i", 0.3541, 0.5471, 0.8192], ["B", "2i", 0.2216, 0.173, 0.8523], ["O", "2i", 0.0035, 0.143, 0.8722], ["O", "2i", 0.2035, 0.7085, 0.3491], ["O", "2i", 0.2119, 0.9427, 0.7492], ["O", "2i", 0.2349, 0.6506, 0.982], ["O", "2i", 0.2721, 0.2801, 0.7303], ["O", "2i", 0.2748, 0.571, 0.6101], ["O", "2i", 0.3827, 0.3103, 0.0735], ["O", "2i", 0.4181, 0.0619, 0.3256]], "relaxed_in": "r²SCAN", "starting_structure": "a measured one from the Crystallography Open Database"}, "values": {"bulk_modulus_by_the_RPA_in_GPa": "68 (Reuss's bound; only a stand-in for this quantity)"}, "notes_on_the_results": {"notes": ["Our DFT code calculated the energy by the RPA, with exact exchange, on r²SCAN's orbitals, at 9.26, 10.24, 11.31 and 12.50 Å³ per atom. The cell's shape changes as it does under a slight pressure in r²SCAN. At each volume, r²SCAN relaxed the atoms.", "Bulk modulus by the RPA: 68 ± 6 GPa, at zero pressure and without vibrations. That is at 11.29 Å³ per atom, where its energy is least.", "From the same cells r²SCAN gives 68 GPa, at its own 11.31 Å³ per atom.", "Both methods' values here are for a cell whose shape is free, which is Reuss's bound. This crystal yields unevenly, so in r²SCAN Hill's mean, which a ground state's stiffness gives, is about 9% higher. That difference comes from the definition, and not from the method.", "At those volumes the RPA's energy lies 112, 26, 0 and 22 meV per atom above the lowest of them, and r²SCAN's figures are 115, 27, 0 and 21.", "A fifth volume, of 13.82 Å³ per atom, gave no energy. For this cell, one of its runs could outlast the time that a run is given here.", "r²SCAN's curve is scaled and tilted to fit the RPA's energies, which scatter about it by 0.1 meV per atom. The symmetry is kept, so nothing here tests whether the crystal is stable."], "on_the_method": {"uncertainty_of_the_calculation": {"bulk modulus": "5.9 GPa"}}}, "run_times": {"this_calculation": ["Our DFT code, r²SCAN single point, 6 runs (26 atoms, 4×4×4 k-mesh, 1,100 eV cutoff): 15 to 34 s each on 16 vCPUs, summing to 2.3 min.", "Our DFT code, RPA@r²SCAN total energy with its ground state, 4 runs (26 atoms, 2×2×2 k-mesh, 400 eV response cutoff): from 2.5 h (1,547 empty bands) to 13 h (1,889 empty bands) on 32 vCPUs, summing to 28 h.", "Our DFT code, RPA@r²SCAN total energy at reduced cutoffs with its ground state, 8 runs (26 atoms, 200 eV response cutoff): from 2.1 h (18 k-points, 668 empty bands) to 4.6 h (2×2×2 k-mesh, 738 empty bands) on 32 vCPUs, summing to 21 h.", "Together these used 1549 vCPU-hours."]}}